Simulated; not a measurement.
{"formula": "FeNi3", "space_group": "C2/m", "property": "optical response and colour of a metal", "method": {"name": "r²SCAN", "program": "dft", "known_error": "In our tests on 21 metals, its reflectance near 633 nm missed the measured one by 4 percentage points in the median, but by 19 to 28 in copper, TiN and AuAl₂, and in an earlier test by 38 in VN."}, "notes": ["The spectrum is that of independent particles, without local fields or spin–orbit coupling. The free electrons' damping isn't calculated, but taken as 0.1 eV. The transitions between bands are smeared by 0.1 eV, and their lifetimes, which would smooth peaks and dips, are left out.", "A reflectance is a flat surface's at normal incidence, and the colour is that of its mirror reflection in daylight. They and ε are means over polarisations. The film is free-standing and has that mean ε, and the sunlight is AM1.5G. The sphere is far smaller than the wavelength, and a value for a range is a mean over photon energy.", "These are the figures of the magnetic order that is given, and can change much with that order. The plasma energy and colour can be far off if the moments are false.", "The lowest plasmon is taken as the first energy at which ε₁ rises through zero with an ε₂ under 2, or under 5 if that zero is sharp. The strongest peak of energy loss can lie far higher. Over 8 eV ε₁ often grazes zero, so the plasmon can be many eV wide, and another zero could have counted. Its energy hasn't been tested against measurement.", "The remaining notes are on the crystal's structure and ground state.", "r²SCAN puts the magnetic metals Cr, Fe and Co too low in energy beside many of their compounds, so one that has been made can seem unstable, most of all where that element is among its competing phases.", "r²SCAN can give a metal moments that are too large, or that the real one lacks, and can choose the wrong order."], "structure": {"cell": {"a": 8.225, "b": 2.484, "c": 4.32, "beta": 99.79}, "sites": [["Fe", "2a", 0, 0, 0], ["Ni", "2d", 0, 0.5, 0.5], ["Ni", "4i", 0.2495, 0, 0.7445]], "relaxed_in": "r²SCAN", "starting_structure": "a calculated one from the Alexandria database"}, "values": {"unscreened_plasma_energy_of_free_electrons_eV": 6.66, "least_unscreened_plasma_energy_over_polarisations_eV": 6.15, "polarisation_of_plasmon_and_onset": "in the direction in which the crystal conducts best", "lowest_plasmon_eV": 11.66, "interband_onset_eV": null, "reflectance_percent": {"450 nm": 64, "550 nm": 64, "633 nm": 64, "650 nm": 64}, "permittivity_at_633_nm": {"ε1": -7.7, "ε2": 27}, "interband_ε2": {"0.5 eV": 46, "0.75 eV": 25, "1 eV": 25, "1.25 eV": 29, "1.5 eV": 28, "2 eV": 26, "3 eV": 14, "5 eV": 4.9}, "plasmonic_quality_−ε1/ε2_at_633_nm": 0.29, "colour_CIELAB": {"L*": 84, "a*": 0, "b*": 1, "C*": 1}, "sunlight_absorbed_by_an_opaque_piece_percent": 31, "daylight_through_a_10_nm_film_percent": 17, "width_of_hyperbolic_range_eV": 0.0, "absorption_of_a_small_sphere_in_water_um2_per_um3": {"400 to 700 nm": 13, "700 to 1350 nm": 4.4}, "mean_interband_ε2_from_800_to_2500_nm": 28}, "ground_state": {"method": "r²SCAN", "program": "dft", "energy_above_hull_meV_per_atom": 83, "magnetic_order": "ferromagnetic"}, "notes_on_the_results": {"notes": ["The free electrons' plasma energy is 6.66 eV (7.3 along b, 6.5 at 3° from c and 6.1 nearly perpendicular to the bc plane). The plasmon is given for light polarised in the direction in which the crystal conducts best. With the transitions between bands, the lowest plasmon lies at 11.66 eV, where that polarisation's ε₁ rises through zero and ε₂, with the free electrons' part, is 1.8.", "Up to 8 eV, the mean ε₂ of the transitions between bands has a local peak of 5.5 at 7.0 eV. For light polarised in the direction in which the crystal conducts best, the ε₂ of the transitions between bands is already over 1 at 0.3 eV, the lowest energy that is looked at, so no onset is given. A clear window, in which it stays under 1 just above the plasmon, is looked for only where the plasmon lies under 5 eV.", "The absorption of a small sphere of it in water has no strong, clear peak between 0.5 and 5 eV, but rises to 108 μm² per μm³ by 5 eV. The sphere's plasmon needs ε₁ near −3.5 and a small ε₂.", "From 6.67 eV to 6.87 eV, ε₁ is negative for one polarisation and positive for another. But to count as hyperbolic it has to be larger in size than ε₂ in both, and no such range is 0.05 eV wide. Within that stretch it comes nearest at 6.76 eV, where ε is −0.70 + 4.0i along b and 0.41 + 4.5i perpendicular to the bc plane.", "The remaining notes are on the crystal's structure and ground state.", "The crystal lies 83 meV per atom above another structure of this formula, a measured one (COD 9013941) in space group Pm-3m."]}, "run_times": {"this_property": ["r²SCAN single point with independent-particle optics (4 atoms, 5,184 k-points, 36 empty bands, spin-polarised): 22 min on 16 vCPUs (AMD EPYC)."]}}